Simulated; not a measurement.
{"formula": "CaCr2F10", "space_group": "C2", "property": "effective masses", "method": {"name": "r²SCAN+U without spin–orbit coupling or phonons, as the bare bands' conductivity masses, averaged over each edge's carriers at 300 K", "program": "The DFT code and BoltzTraP2 26.3.1"}, "notes": ["A carrier's mass is the harmonic mean over directions.", "The distance to the next band is the least at one k-point, among the states within 0.1 eV of the edge.", "The moments are held in their order, which a real crystal may have lost at 300 K. Another order, even of nearly the same energy, can halve or double a heavy mass.", "Values are capped at 50 mₑ. A heavier mass is only rough, and the interpolation's noise can make it far too light.", "These masses can depend strongly on the U, and with the same U two codes differed by a quarter in one of our tests. Real carriers in such a crystal may hop as small polarons, which are left out.", "Coordinates of k are in the reciprocal axes of the conventional cell.", "The remaining notes are on the crystal's structure and ground state.", "In our tests on five chlorides and bromides, the gap in r²SCAN with a U was up to 1.5 eV too narrow. We have tested no fluoride, whose gap may be several eV too narrow.", "r²SCAN+U can choose the wrong magnetic order, or give one to a crystal that really has none."], "caution": "Some of these results are doubtful; see the notes after them.", "values": {"electron_mass_mₑ": 29, "electron_masses_by_direction_mₑ": {"along a": 16, "along b": 25, "normal to the ab plane": "over 50"}, "electron_density_of_states_mass_mₑ": 24, "effective_density_of_conduction_states_at_300_K_per_cm3": 2.9e+21, "conduction_bottom_at": "zone-boundary point k = (0.5, 0.5, 0)", "distance_to_the_next_conduction_band_of_its_spin_eV": 1.38, "hole_mass_mₑ": "over 50", "hole_masses_by_direction_mₑ": {"at 15° from [10−1]": "over 50", "at 3° from [101]": "over 50", "along b": "over 50"}, "hole_density_of_states_mass_mₑ": 30, "effective_density_of_valence_states_at_300_K_per_cm3": 4e+21, "valence_top_at": "zone-boundary point k = (0.5, 0.5, 0)", "distance_to_the_next_valence_band_of_its_spin_eV": 0.2}, "structure": {"cell": {"a": 8.908, "b": 6.437, "c": 7.423, "beta": 115.53}, "sites": [["Ca", "2a", 0, 0, 0], ["Cr", "4c", 0.0048, 0.4572, 0.2552], ["F", "2a", 0, 0.3811, 0], ["F", "2b", 0, 0.5247, 0.5], ["F", "4c", 0.0124, 0.73, 0.2022], ["F", "4c", 0.0238, 0.1833, 0.7296], ["F", "4c", 0.2188, 0.4362, 0.3683], ["F", "4c", 0.2235, 0.4834, 0.8688]], "relaxed_in": "r²SCAN+U (U = 1 eV on Cr)", "starting_structure": "a calculated one from the Materials Project"}, "ground_state": {"method": "r²SCAN+U", "program": "dft", "energy_above_hull_meV_per_atom": 12, "magnetic_order": "antiferromagnetic"}, "notes_on_the_results": {"notes": ["Electrons, whose edge lies at the zone-boundary point k = (0.5, 0.5, 0): 16.1 mₑ along a, 24.9 along b and 3900 normal to the ab plane, with a harmonic mean of 29.2. Their density-of-states mass, with all bands and valleys, is 24.0 mₑ. At the edge's own wavevector, the next band of its spin lies 1.51 eV higher. Among the states within 0.1 eV of the edge, that vertical distance falls to about 1.38 eV.", "The valence band comes within 0.02 eV of its top at the zone-boundary point k = (0.5, 0.5, 0) too.", "Holes, whose edge lies at the zone-boundary point k = (0.5, 0.5, 0): 60 mₑ at 15° from [10−1], 130 at 3° from [101] and 210 along b, with a harmonic mean of 100. Their band comes within 0.02 eV of that edge at the zone-boundary point k = (0.5, 0.5, 0), where the gap counts as direct. Their density-of-states mass, with all bands and valleys, is 29.6 mₑ. At the edge's own wavevector, the next band of its spin lies 0.25 eV lower. Among the states within 0.1 eV of the edge, that vertical distance falls to about 0.20 eV.", "The gap of these bands, 1.47 eV, is well under HSE06's, 3.47, but HSE06 can overstate the gaps of such compounds, so either may be the nearer."], "on_the_method": {"known_error": "We have no test on magnets or on bands as narrow as its electrons' and holes', whose masses depend strongly on the functional and the U, and whose real carriers often hop as small polarons."}}, "run_times": {"this_property": ["r²SCAN+U single point with band energies, 4 runs (13 atoms, 245 k-points, spin-polarised): from 45 s (bands at 133 k-points) to 49 s (bands at 320 k-points) on 16 vCPUs (AMD EPYC), summing to 3.1 min.", "BoltzTraP2, band interpolation and Boltzmann transport (13 atoms, 6 bands, 319 irreducible k-points): 5 s on 4 vCPUs (Intel Xeon).", "Together these used 51 vCPU-minutes."]}}